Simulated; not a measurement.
{"formula": "Li2LaTa2O7", "space_group": "I4/mmm", "property": "plasma frequency and Fermi velocity", "method": {"name": "r²SCAN", "program": "The DFT code and BoltzTraP2 26.3.1", "known_error": "In our tests on 28 metals, its plasma frequencies missed the measured ones by 13% in the median and were mostly too high, most of all in the magnets Fe and FeSn, at 1.7 and 2.6 times the measured."}, "notes": ["BoltzTraP2 interpolated the bands from 335 irreducible k-points. The sums over the Fermi surface are at 300 K, without spin–orbit coupling. The plasma frequency is Drude's, unscreened. All electrons are taken to have one mean free path λ, which isn't calculated. Correlations that make electrons heavier are left out."], "caution": "Some of these results are doubtful; see the notes after them.", "values": {"plasma_frequency_eV": 2.6, "rms_fermi_velocity_1e5_m_per_s": 5.39, "resistivity_times_mean_free_path_1e-16_ohm_m2": 39.5, "lowest_plasma_frequency_eV": 0.13, "highest_plasma_frequency_eV": 3.18, "resistivity_times_mean_free_path_along_best_axis_1e-16_ohm_m2": 26.3, "resistivity_times_mean_free_path_along_worst_axis_1e-16_ohm_m2": null}, "structure": {"cell": {"a": 3.97, "c": 18.243}, "sites": [["Li", "4d", 0, 0.5, 0.25], ["La", "2a", 0, 0, 0], ["Ta", "4e", 0, 0, 0.3854], ["O", "2b", 0, 0, 0.5], ["O", "4e", 0, 0, 0.2824], ["O", "8g", 0, 0.5, 0.0985]], "relaxed_in": "r²SCAN", "starting_structure": "a calculated one from the Materials Project"}, "ground_state": {"method": "r²SCAN", "program": "dft", "energy_above_hull_meV_per_atom": 53, "magnetic_order": "none"}, "notes_on_the_results": {"notes": ["The plasma frequency is 3.18 eV in the ab plane and 0.13 along c, with a root mean square of 2.60. On their own k-mesh, these sums have 0.11 states per eV and atom at the Fermi level.", "The resistivity times λ is 26.3 × 10⁻¹⁶ Ω m² in the ab plane and 13000 along c, with a harmonic mean of 39.5. A product of over 999 isn't given as a value, since it is only rough, and the k-mesh's noise can make it far too low.", "A plasma frequency under 0.2 eV may be mostly the k-mesh's noise.", "The remaining notes are on the crystal's structure and ground state.", "The ground state's Fermi level lies about 1.4 eV above a gap of about 3.1 eV, with 1 electron between them for every 12 atoms."]}, "run_times": {"this_property": ["r²SCAN single point with band energies (12 atoms, 400 k-points, bands at 65 k-points): 14 s on 4 vCPUs (AMD EPYC).", "r²SCAN single point with band energies, 4 runs (12 atoms, 400 k-points): from 8 s (bands at 157 k-points) to 12 s (bands at 320 k-points) on 16 vCPUs (AMD EPYC), summing to 43 s.", "BoltzTraP2, band interpolation and Boltzmann transport, 3 runs (12 atoms, 4 bands): from 2 s (65 irreducible k-points) to 2 s (335 irreducible k-points) on 4 vCPUs (AMD EPYC), summing to 6 s.", "Together these used 13 vCPU-minutes."]}}